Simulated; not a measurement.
{"material": "amorphous Al₀.₈Ge₀.₂O₁.₆ on Ge", "family": "amorphous insulators on silicon, germanium and other cubic channels", "design": {"channel": "Ge", "host": "Al", "guest": "Ge", "share": 0.2, "nitrogen": 0}, "what": "one periodic stack of amorphous Al₀.₈Ge₀.₂O₁.₆ and Ge(001), with two interfaces", "formula": "Al44Ge99O104", "method": "A stack is periodic, with two abrupt interfaces on Ge(001), and has no native oxide, interlayer, hydrogen or fixed charge. The insulator has just enough extra anions to take the electrons of the faces' cut bonds. The insulator was melted and quenched between the faces by the learned potential PET-MAD, with every mass set to 25 u, under restraints that keep the channel whole, its back bonds free of anions, the anions apart and the film unpolarised. Then r²SCAN relaxed it for up to about eight steps at one k-point, with the channel's inner planes held, and lined up the two sides by the potentials at their atoms. The insulator's edges are medians over 6 cells of the glass alone, which PET-MAD quenched and r²SCAN relaxed. They are from PBE0 with 1/ε∞ of exact exchange, in one snapshot of PET-MAD's zero-point and 300 K vibrations. The channel's edges are HSE06's at r²SCAN's lattice, with the valence edge raised as spin–orbit coupling raises r²SCAN's. The code is our DFT code, but for the channel's lattice and spin–orbit shift and the glass's ε∞, which are VASP's.", "check_against_measurements": {"summary": "This method failed its check, against internal photoemission from one group on 12 channels and photoemission from seven groups on silicon. Between channels, a change in the insulator's conduction edge over the channel's valence edge was 0.68 eV off (root mean square), where 0.5 was allowed and predicting no change gives 0.70. A change of insulator was 0.69 eV off for electrons, against 0.64, and 0.87 for holes, against 0.92. Without silica, both were about twice as far off as predicting no change. Against internal photoemission, the conduction edges of insulators other than silica lay 0.5 eV too low on silicon, on average, and 0.5 eV too high on germanium. Barriers for holes were 0.7 eV too high on average, and Al₂O₃'s and HfO₂'s on silicon 0.9 to 2.3 eV too high. Nine of the alloy channels weren't compared, SiGe among them. The channel's gap, which the barrier for electrons subtracts, is unchecked, as are the density, the permittivity and the bonds.", "properties": {}}, "caveats": ["The potential feels no long-range field, and it sets where the ions near the interface end up, and so the interface's dipole. Melting eight pairs again in r²SCAN moved their mean barriers by up to 0.7 eV, and the standard errors leave that out.", "A stack has a gap if r²SCAN gives it over 0.3 eV at its one k-point. The others are averaged in, and the mean is unsound if they are the majority.", "By our own rule, a cell is partly crystallised if its cations' strongest Bragg peak is over half a perfect crystal's. Glassy ones have 0.15 to 0.4 of it, and some lie between.", "The hybrid's gaps of these glasses can miss those of real films by about 2 eV either way. Silica's is 9.9 eV against a measured 8.9 (Afanas'ev and Stesmans, 2000)."], "against_photoemission": "This very pair wasn't compared. In the check's Al₂O₃ on Ge, the insulator's conduction edge over the channel's valence edge is 0.58 eV above one group's measured value, and the barrier for holes is 0.48 eV above what follows from that group's gap of the insulator. This design may miss by another amount.", "this_stack": {"electron_barrier_ev": 2.106, "hole_barrier_ev": 4.071, "r2scan_gap_at_one_k_point_ev": 0.896}, "mean_of_all_stacks": {"electron_barrier_ev": null, "hole_barrier_ev": null, "percent_with_a_gap": 40.0}, "partly_crystallised": false, "strongest_bragg_peak_of_the_cations": 0.188, "mean_atom_of_the_channel_faces": {"bonds_to_insulator_anions": 2.0, "bonds_to_insulator_cations": 0.0, "bonds_along_the_face": 0.0, "share_with_under_four_bonds": 0.0}, "largest_force_left_ev_angstrom": 0.118, "quench_ps": 14.1, "structure_from_learned_potential": {"lattice_angstrom": [[11.361, 0.0, 0.0], [0.0, 11.361, 0.0], [0.0, 0.0, 32.568]], "sites_fractional": [["Ge", 0.9927, 0.9887, 0.4333], ["Ge", 0.2786, 0.2738, 0.4348], ["Ge", 0.0484, 0.5381, 0.4378], ["Ge", 0.2607, 0.7498, 0.4322], ["Ge", 0.4706, 0.9557, 0.4418], ["Ge", 0.7644, 0.2389, 0.4373], ["Ge", 0.4994, 0.4716, 0.4384], ["Ge", 0.7863, 0.7696, 0.4349], ["Ge", 0.1387, 0.3837, 0.3924], ["Ge", 0.3804, 0.1166, 0.3966], ["Ge", 0.1292, 0.8728, 0.3915], ["Ge", 0.3884, 0.6157, 0.394], ["Ge", 0.6293, 0.3593, 0.394], ["Ge", 0.8828, 0.1237, 0.3901], ["Ge", 0.6246, 0.8665, 0.396], ["Ge", 0.8881, 0.6239, 0.3935], ["Ge", 0.0045, 0.2572, 0.35], ["Ge", 0.2523, 0.0025, 0.3501], ["Ge", 0.003, 0.7507, 0.3481], ["Ge", 0.2568, 0.5058, 0.3482], ["Ge", 0.4999, 0.2436, 0.3501], ["Ge", 0.7471, 0.9987, 0.3506], ["Ge", 0.5021, 0.7486, 0.35], ["Ge", 0.7517, 0.4964, 0.352], ["Ge", 0.125, 0.125, 0.3052], ["Ge", 0.375, 0.375, 0.3052], ["Ge", 0.125, 0.625, 0.3052], ["Ge", 0.375, 0.875, 0.3052], ["Ge", 0.625, 0.125, 0.3052], ["Ge", 0.875, 0.375, 0.3052], ["Ge", 0.625, 0.625, 0.3052], ["Ge", 0.875, 0.875, 0.3052], ["Ge", 0.0, 0.0, 0.2616], ["Ge", 0.25, 0.25, 0.2616], ["Ge", 0.0, 0.5, 0.2616], ["Ge", 0.25, 0.75, 0.2616], ["Ge", 0.5, 0.0, 0.2616], ["Ge", 0.75, 0.25, 0.2616], ["Ge", 0.5, 0.5, 0.2616], ["Ge", 0.75, 0.75, 0.2616], ["Ge", 0.125, 0.375, 0.218], ["Ge", 0.375, 0.125, 0.218], ["Ge", 0.125, 0.875, 0.218], ["Ge", 0.375, 0.625, 0.218], ["Ge", 0.625, 0.375, 0.218], ["Ge", 0.875, 0.125, 0.218], ["Ge", 0.625, 0.875, 0.218], ["Ge", 0.875, 0.625, 0.218], ["Ge", 0.0, 0.25, 0.1744], ["Ge", 0.25, 0.0, 0.1744], ["Ge", 0.0, 0.75, 0.1744], ["Ge", 0.25, 0.5, 0.1744], ["Ge", 0.5, 0.25, 0.1744], ["Ge", 0.75, 0.0, 0.1744], ["Ge", 0.5, 0.75, 0.1744], ["Ge", 0.75, 0.5, 0.1744], ["Ge", 0.125, 0.125, 0.1308], ["Ge", 0.375, 0.375, 0.1308], ["Ge", 0.125, 0.625, 0.1308], ["Ge", 0.375, 0.875, 0.1308], ["Ge", 0.625, 0.125, 0.1308], ["Ge", 0.875, 0.375, 0.1308], ["Ge", 0.625, 0.625, 0.1308], ["Ge", 0.875, 0.875, 0.1308], ["Ge", 0.0026, 0.002, 0.0881], ["Ge", 0.2505, 0.2474, 0.0869], ["Ge", 0.9996, 0.5021, 0.086], ["Ge", 0.249, 0.7517, 0.0865], ["Ge", 0.4982, 0.0045, 0.0843], ["Ge", 0.7485, 0.2474, 0.0882], ["Ge", 0.5047, 0.5007, 0.0876], ["Ge", 0.7464, 0.7488, 0.0866], ["Ge", 0.1266, 0.3723, 0.0451], ["Ge", 0.3764, 0.1368, 0.0393], ["Ge", 0.1307, 0.8881, 0.0432], ["Ge", 0.3841, 0.6304, 0.0457], ["Ge", 0.6256, 0.371, 0.0448], ["Ge", 0.8811, 0.1294, 0.0464], ["Ge", 0.6249, 0.8739, 0.0421], ["Ge", 0.8654, 0.6206, 0.0421], ["Ge", 0.9906, 0.262, 0.0007], ["Ge", 0.2683, 0.9979, 0.9947], ["Ge", 0.9698, 0.784, 0.0085], ["Ge", 0.2706, 0.4882, 0.0081], ["Ge", 0.4782, 0.2889, 0.9956], ["Ge", 0.7644, 0.9972, 0.0046], ["Ge", 0.4792, 0.7724, 0.9978], ["Ge", 0.7702, 0.4618, 0.9998], ["Al", 0.3495, 0.2711, 0.6479], ["O", 0.6353, 0.8599, 0.6939], ["Al", 0.8187, 0.3952, 0.7928], ["O", 0.4931, 0.2734, 0.6244], ["O", 0.7284, 0.6228, 0.6936], ["Al", 0.9481, 0.6032, 0.8839], ["O", 0.9726, 0.2607, 0.5217], ["O", 0.5352, 0.4602, 0.5613], ["O", 0.5281, 0.0001, 0.4899], ["Al", 0.1221, 0.0626, 0.7605], ["Ge", 0.9594, 0.6909, 0.5964], ["Al", 0.2171, 0.9352, 0.8963], ["Al", 0.8641, 0.8919, 0.7654], ["O", 0.1934, 0.5804, 0.9756], ["Al", 0.0011, 0.7387, 0.6973], ["O", 0.8834, 0.8931, 0.8234], ["O", 0.9158, 0.0795, 0.5749], ["O", 0.956, 0.3514, 0.5956], ["O", 0.3791, 0.1064, 0.5744], ["O", 0.848, 0.2609, 0.7641], ["Al", 0.1847, 0.2801, 0.7331], ["O", 0.0773, 0.3551, 0.7028], ["O", 0.2424, 0.2965, 0.6118], ["O", 0.3681, 0.3923, 0.981], ["O", 0.7224, 0.3995, 0.6129], ["O", 0.0254, 0.6098, 0.7261], ["Al", 0.1833, 0.833, 0.6542], ["O", 0.337, 0.8827, 0.6679], ["O", 0.1771, 0.5727, 0.8136], ["Al", 0.0825, 0.163, 0.503], ["Al", 0.7594, 0.5097, 0.6548], ["Ge", 0.145, 0.1021, 0.6572], ["O", 0.8767, 0.8034, 0.5702], ["Ge", 0.8441, 0.1206, 0.7798], ["O", 0.4195, 0.0595, 0.7273], ["O", 0.6861, 0.0854, 0.9702], ["Al", 0.8388, 0.4418, 0.583], ["O", 0.8492, 0.5198, 0.9072], ["O", 0.8389, 0.3651, 0.8436], ["Ge", 0.6226, 0.9036, 0.6431], ["Al", 0.3733, 0.467, 0.5561], ["O", 0.2757, 0.5466, 0.6905], ["Al", 0.5555, 0.5279, 0.7841], ["O", 0.8686, 0.8992, 0.4426], ["O", 0.52, 0.2421, 0.9458], ["O", 0.028, 0.4929, 0.4913], ["O", 0.602, 0.0767, 0.8863], ["O", 0.3831, 0.8933, 0.9882], ["Al", 0.3436, 0.4461, 0.7214], ["O", 0.0508, 0.6457, 0.5576], ["Al", 0.143, 0.6789, 0.9413], ["Al", 0.9756, 0.4612, 0.7196], ["Al", 0.1384, 0.5917, 0.5183], ["O", 0.1521, 0.6546, 0.4636], ["Al", 0.1845, 0.8081, 0.7568], ["O", 0.8821, 0.8211, 0.7148], ["O", 0.15, 0.1942, 0.7856], ["O", 0.8873, 0.3678, 0.9835], ["O", 0.5295, 0.8089, 0.6161], ["Ge", 0.6515, 0.0578, 0.5153], ["O", 0.384, 0.3755, 0.4543], ["O", 0.2499, 0.3998, 0.7616], ["O", 0.0458, 0.7766, 0.7816], ["O", 0.1399, 0.1581, 0.5546], ["O", 0.9566, 0.6373, 0.8297], ["O", 0.4614, 0.6891, 0.6878], ["Al", 0.5135, 0.1326, 0.5977], ["Al", 0.3892, 0.7695, 0.9118], ["Al", 0.8668, 0.2407, 0.87], ["O", 0.1203, 0.9651, 0.6379], ["Al", 0.4027, 0.0194, 0.6764], ["Ge", 0.2457, 0.55, 0.6389], ["O", 0.015, 0.7522, 0.9575], ["O", 0.7843, 0.7155, 0.4842], ["O", 0.4984, 0.7308, 0.9464], ["O", 0.2264, 0.3422, 0.8476], ["O", 0.9513, 0.4637, 0.7731], ["Al", 0.7174, 0.4433, 0.9072], ["O", 0.675, 0.4698, 0.9592], ["O", 0.3003, 0.7157, 0.759], ["O", 0.0526, 0.9593, 0.9108], ["O", 0.8579, 0.356, 0.4517], ["Al", 0.9092, 0.3861, 0.5005], ["O", 0.1049, 0.4988, 0.6318], ["O", 0.8124, 0.1144, 0.8364], ["Al", 0.9961, 0.2054, 0.5785], ["O", 0.0428, 0.1854, 0.9588], ["O", 0.3587, 0.851, 0.4578], ["O", 0.7521, 0.2655, 0.9089], ["O", 0.7371, 0.9328, 0.533], ["O", 0.5767, 0.5233, 0.4802], ["Ge", 0.6424, 0.1666, 0.9272], ["Al", 0.0934, 0.1116, 0.9152], ["Al", 0.565, 0.413, 0.6129], ["O", 0.6707, 0.6619, 0.5517], ["O", 0.5695, 0.6669, 0.7521], ["O", 0.3038, 0.1192, 0.6543], ["O", 0.4247, 0.4881, 0.8159], ["O", 0.2788, 0.5646, 0.5327], ["O", 0.5696, 0.6562, 0.8271], ["Al", 0.0261, 0.368, 0.6468], ["Al", 0.2742, 0.4421, 0.8125], ["O", 0.747, 0.7831, 0.7715], ["Al", 0.4107, 0.7605, 0.6441], ["Al", 0.4354, 0.7387, 0.7386], ["O", 0.9746, 0.0234, 0.7676], ["Ge", 0.2798, 0.2198, 0.5663], ["O", 0.047, 0.2039, 0.6366], ["Al", 0.7565, 0.771, 0.5328], ["O", 0.5865, 0.4726, 0.8833], ["Al", 0.8332, 0.9589, 0.5788], ["O", 0.24, 0.7916, 0.926], ["O", 0.1314, 0.8202, 0.706], ["O", 0.1439, 0.1279, 0.7119], ["Al", 0.6433, 0.5294, 0.5285], ["Al", 0.4886, 0.5616, 0.8597], ["O", 0.8707, 0.8933, 0.9802], ["Al", 0.9312, 0.8755, 0.926], ["O", 0.105, 0.6052, 0.8953], ["O", 0.1535, 0.8096, 0.8517], ["O", 0.3678, 0.494, 0.6115], ["O", 0.3392, 0.3284, 0.5366], ["O", 0.3901, 0.905, 0.8843], ["O", 0.3182, 0.3072, 0.6984], ["O", 0.0353, 0.0326, 0.4817], ["O", 0.1939, 0.2206, 0.4741], ["O", 0.6311, 0.9016, 0.8384], ["O", 0.8898, 0.4391, 0.6753], ["Al", 0.6115, 0.7786, 0.7982], ["O", 0.1994, 0.082, 0.8706], ["O", 0.4334, 0.0581, 0.8179], ["Al", 0.7338, 0.762, 0.7172], ["O", 0.7556, 0.009, 0.7632], ["O", 0.7217, 0.1573, 0.482], ["O", 0.8104, 0.9599, 0.9049], ["O", 0.6904, 0.4629, 0.7799], ["O", 0.4836, 0.8586, 0.7716], ["O", 0.2334, 0.0367, 0.9439], ["O", 0.7951, 0.4509, 0.5313], ["O", 0.3603, 0.6487, 0.8765], ["O", 0.7542, 0.9439, 0.6236], ["O", 0.0257, 0.7438, 0.6425], ["Al", 0.5011, 0.9892, 0.8597], ["Al", 0.0364, 0.596, 0.7844], ["Al", 0.1561, 0.2107, 0.8423], ["O", 0.6258, 0.1245, 0.562], ["Ge", 0.767, 0.968, 0.855], ["Ge", 0.9987, 0.7919, 0.8379], ["O", 0.9285, 0.7629, 0.8877], ["O", 0.235, 0.9547, 0.7706], ["O", 0.0177, 0.2028, 0.8749], ["O", 0.5926, 0.4965, 0.6573], ["Al", 0.2094, 0.6578, 0.8581], ["O", 0.4874, 0.479, 0.7343], ["Al", 0.5691, 0.579, 0.7015], ["O", 0.8552, 0.5805, 0.6104], ["O", 0.2647, 0.7099, 0.6296], ["O", 0.5286, 0.0368, 0.6434], ["Ge", 0.3984, 0.9901, 0.7731]]}, "structure_after_r2scan": {"lattice_angstrom": [[11.361, 0.0, 0.0], [0.0, 11.361, 0.0], [0.0, 0.0, 32.568]], "sites_fractional": [["Ge", 0.9864, 0.9839, 0.4327], ["Ge", 0.2712, 0.2744, 0.4338], ["Ge", 0.041, 0.5378, 0.4356], ["Ge", 0.2552, 0.7487, 0.4303], ["Ge", 0.4628, 0.9563, 0.4396], ["Ge", 0.7561, 0.237, 0.4351], ["Ge", 0.4914, 0.4696, 0.4362], ["Ge", 0.779, 0.771, 0.4337], ["Ge", 0.1347, 0.3843, 0.3915], ["Ge", 0.3724, 0.1166, 0.3962], ["Ge", 0.1235, 0.8714, 0.3906], ["Ge", 0.3843, 0.6153, 0.3934], ["Ge", 0.6231, 0.3584, 0.3929], ["Ge", 0.8801, 0.1218, 0.3902], ["Ge", 0.6199, 0.8681, 0.3953], ["Ge", 0.8807, 0.625, 0.3931], ["Ge", 0.002, 0.2554, 0.3493], ["Ge", 0.2489, 0.0001, 0.349], ["Ge", 0.9996, 0.7478, 0.3474], ["Ge", 0.2547, 0.5047, 0.3472], ["Ge", 0.4956, 0.241, 0.3491], ["Ge", 0.7457, 0.9978, 0.3497], ["Ge", 0.5003, 0.7477, 0.3491], ["Ge", 0.7491, 0.4941, 0.351], ["Ge", 0.125, 0.125, 0.3052], ["Ge", 0.375, 0.375, 0.3052], ["Ge", 0.125, 0.625, 0.3052], ["Ge", 0.375, 0.875, 0.3052], ["Ge", 0.625, 0.125, 0.3052], ["Ge", 0.875, 0.375, 0.3052], ["Ge", 0.625, 0.625, 0.3052], ["Ge", 0.875, 0.875, 0.3052], ["Ge", 0.0, 0.0, 0.2616], ["Ge", 0.25, 0.25, 0.2616], ["Ge", 0.0, 0.5, 0.2616], ["Ge", 0.25, 0.75, 0.2616], ["Ge", 0.5, 0.0, 0.2616], ["Ge", 0.75, 0.25, 0.2616], ["Ge", 0.5, 0.5, 0.2616], ["Ge", 0.75, 0.75, 0.2616], ["Ge", 0.125, 0.375, 0.218], ["Ge", 0.375, 0.125, 0.218], ["Ge", 0.125, 0.875, 0.218], ["Ge", 0.375, 0.625, 0.218], ["Ge", 0.625, 0.375, 0.218], ["Ge", 0.875, 0.125, 0.218], ["Ge", 0.625, 0.875, 0.218], ["Ge", 0.875, 0.625, 0.218], ["Ge", 0.0, 0.25, 0.1744], ["Ge", 0.25, 0.0, 0.1744], ["Ge", 0.0, 0.75, 0.1744], ["Ge", 0.25, 0.5, 0.1744], ["Ge", 0.5, 0.25, 0.1744], ["Ge", 0.75, 0.0, 0.1744], ["Ge", 0.5, 0.75, 0.1744], ["Ge", 0.75, 0.5, 0.1744], ["Ge", 0.125, 0.125, 0.1308], ["Ge", 0.375, 0.375, 0.1308], ["Ge", 0.125, 0.625, 0.1308], ["Ge", 0.375, 0.875, 0.1308], ["Ge", 0.625, 0.125, 0.1308], ["Ge", 0.875, 0.375, 0.1308], ["Ge", 0.625, 0.625, 0.1308], ["Ge", 0.875, 0.875, 0.1308], ["Ge", 0.0027, 0.0012, 0.0881], ["Ge", 0.2485, 0.2488, 0.087], ["Ge", 0.9983, 0.5029, 0.0862], ["Ge", 0.2477, 0.7526, 0.0865], ["Ge", 0.4971, 0.0038, 0.0843], ["Ge", 0.7483, 0.2467, 0.0886], ["Ge", 0.5031, 0.5019, 0.0878], ["Ge", 0.7446, 0.7499, 0.0862], ["Ge", 0.1231, 0.3728, 0.0444], ["Ge", 0.3716, 0.1335, 0.0392], ["Ge", 0.1273, 0.8855, 0.0416], ["Ge", 0.3805, 0.6303, 0.0451], ["Ge", 0.6236, 0.3696, 0.0457], ["Ge", 0.8797, 0.128, 0.0464], ["Ge", 0.6209, 0.8734, 0.0402], ["Ge", 0.8626, 0.6204, 0.0417], ["Ge", 0.9859, 0.2615, 0.0007], ["Ge", 0.2635, 0.9953, 0.9939], ["Ge", 0.9657, 0.7822, 0.0072], ["Ge", 0.2671, 0.4884, 0.0075], ["Ge", 0.4748, 0.2865, 0.9975], ["Ge", 0.7629, 0.9986, 0.0039], ["Ge", 0.4729, 0.7715, 0.9964], ["Ge", 0.766, 0.4605, 0.0006], ["Al", 0.3367, 0.2669, 0.647], ["O", 0.6132, 0.854, 0.6925], ["Al", 0.8066, 0.3945, 0.7888], ["O", 0.4785, 0.2695, 0.6222], ["O", 0.7138, 0.6179, 0.689], ["Al", 0.9362, 0.5991, 0.8812], ["O", 0.9581, 0.2574, 0.5187], ["O", 0.5231, 0.4575, 0.5591], ["O", 0.5154, 0.0008, 0.4884], ["Al", 0.104, 0.0592, 0.7583], ["Ge", 0.9454, 0.6892, 0.5939], ["Al", 0.2042, 0.9315, 0.8953], ["Al", 0.8405, 0.893, 0.7625], ["O", 0.192, 0.5735, 0.9719], ["Al", 0.9801, 0.7397, 0.6952], ["O", 0.8716, 0.8897, 0.8206], ["O", 0.8979, 0.0775, 0.5736], ["O", 0.9452, 0.3492, 0.5923], ["O", 0.3616, 0.1074, 0.5723], ["O", 0.8251, 0.2593, 0.7596], ["Al", 0.1702, 0.277, 0.7312], ["O", 0.0653, 0.3526, 0.6998], ["O", 0.2283, 0.2976, 0.6119], ["O", 0.3664, 0.3902, 0.9825], ["O", 0.7126, 0.3947, 0.6092], ["O", 0.0115, 0.6096, 0.7225], ["Al", 0.1649, 0.831, 0.6524], ["O", 0.3218, 0.8774, 0.667], ["O", 0.1668, 0.5709, 0.811], ["Al", 0.0735, 0.1644, 0.5009], ["Al", 0.7468, 0.5044, 0.6514], ["Ge", 0.1297, 0.1003, 0.6552], ["O", 0.8612, 0.8019, 0.5686], ["Ge", 0.8259, 0.121, 0.7775], ["O", 0.4036, 0.054, 0.7257], ["O", 0.7047, 0.0963, 0.9675], ["Al", 0.8286, 0.4399, 0.5796], ["O", 0.8359, 0.5155, 0.9039], ["O", 0.8412, 0.359, 0.8379], ["Ge", 0.605, 0.8992, 0.6414], ["Al", 0.3613, 0.4715, 0.5536], ["O", 0.2574, 0.5403, 0.6873], ["Al", 0.5416, 0.5299, 0.7803], ["O", 0.8634, 0.897, 0.4453], ["O", 0.5153, 0.2393, 0.9476], ["O", 0.0177, 0.4921, 0.4892], ["O", 0.5881, 0.0768, 0.8868], ["O", 0.3795, 0.8935, 0.9855], ["Al", 0.3272, 0.4449, 0.7193], ["O", 0.0388, 0.6477, 0.5551], ["Al", 0.1327, 0.6721, 0.9394], ["Al", 0.9644, 0.4607, 0.7157], ["Al", 0.1263, 0.5931, 0.5155], ["O", 0.1416, 0.6544, 0.4611], ["Al", 0.1725, 0.8043, 0.7532], ["O", 0.858, 0.8149, 0.7139], ["O", 0.1337, 0.1897, 0.784], ["O", 0.8829, 0.3683, 0.9835], ["O", 0.5109, 0.8096, 0.6127], ["Ge", 0.6391, 0.0581, 0.5132], ["O", 0.3782, 0.3735, 0.4534], ["O", 0.2342, 0.3976, 0.7596], ["O", 0.0384, 0.7688, 0.7797], ["O", 0.1254, 0.1602, 0.5534], ["O", 0.9446, 0.6326, 0.8271], ["O", 0.4461, 0.6805, 0.6818], ["Al", 0.4968, 0.1283, 0.5954], ["Al", 0.3771, 0.7667, 0.9108], ["Al", 0.857, 0.2416, 0.8681], ["O", 0.1062, 0.9638, 0.6354], ["Al", 0.3868, 0.0152, 0.6747], ["Ge", 0.2279, 0.5486, 0.6357], ["O", 0.0039, 0.7441, 0.9559], ["O", 0.7655, 0.7135, 0.4825], ["O", 0.4858, 0.7249, 0.945], ["O", 0.2142, 0.3375, 0.8453], ["O", 0.9388, 0.4624, 0.769], ["Al", 0.7017, 0.446, 0.9084], ["O", 0.6677, 0.4688, 0.9606], ["O", 0.2925, 0.7173, 0.752], ["O", 0.0419, 0.9562, 0.9102], ["O", 0.8482, 0.3563, 0.449], ["Al", 0.8988, 0.3853, 0.4976], ["O", 0.0867, 0.4988, 0.6288], ["O", 0.8014, 0.1121, 0.8349], ["Al", 0.9799, 0.2024, 0.5756], ["O", 0.0362, 0.1847, 0.9584], ["O", 0.3517, 0.8515, 0.4555], ["O", 0.7383, 0.2706, 0.9053], ["O", 0.7208, 0.9311, 0.5318], ["O", 0.5664, 0.5223, 0.4784], ["Ge", 0.6356, 0.1673, 0.9265], ["Al", 0.0838, 0.1086, 0.915], ["Al", 0.5559, 0.4044, 0.6093], ["O", 0.6575, 0.6592, 0.551], ["O", 0.5631, 0.6683, 0.7446], ["O", 0.2887, 0.1159, 0.6526], ["O", 0.4127, 0.483, 0.8135], ["O", 0.2676, 0.5673, 0.529], ["O", 0.55, 0.655, 0.8215], ["Al", 0.0139, 0.3643, 0.6437], ["Al", 0.2613, 0.4385, 0.8104], ["O", 0.7275, 0.7846, 0.7714], ["Al", 0.392, 0.7568, 0.6399], ["Al", 0.4282, 0.7426, 0.7318], ["O", 0.9545, 0.0224, 0.7638], ["Ge", 0.2642, 0.2233, 0.5654], ["O", 0.0309, 0.2006, 0.6344], ["Al", 0.7404, 0.7695, 0.5311], ["O", 0.5747, 0.4812, 0.883], ["Al", 0.8159, 0.9564, 0.5774], ["O", 0.2275, 0.7872, 0.9243], ["O", 0.1103, 0.8224, 0.7039], ["O", 0.1288, 0.1256, 0.71], ["Al", 0.6322, 0.5285, 0.5263], ["Al", 0.4749, 0.5607, 0.8566], ["O", 0.8678, 0.893, 0.9792], ["Al", 0.9211, 0.8701, 0.9244], ["O", 0.0935, 0.6012, 0.8928], ["O", 0.1409, 0.8076, 0.85], ["O", 0.3519, 0.5016, 0.6081], ["O", 0.3237, 0.3319, 0.5362], ["O", 0.3784, 0.9023, 0.8833], ["O", 0.307, 0.3035, 0.6975], ["O", 0.0353, 0.0312, 0.48], ["O", 0.1844, 0.2285, 0.4738], ["O", 0.6179, 0.9015, 0.8382], ["O", 0.8768, 0.434, 0.6721], ["Al", 0.5942, 0.7855, 0.7982], ["O", 0.1877, 0.0789, 0.8698], ["O", 0.4193, 0.0541, 0.8166], ["Al", 0.7063, 0.7503, 0.7179], ["O", 0.734, 0.01, 0.7629], ["O", 0.7118, 0.1578, 0.4808], ["O", 0.799, 0.9527, 0.903], ["O", 0.6772, 0.4644, 0.7782], ["O", 0.47, 0.8559, 0.7697], ["O", 0.2238, 0.0328, 0.9432], ["O", 0.7844, 0.4506, 0.5283], ["O", 0.3482, 0.6479, 0.874], ["O", 0.7372, 0.9397, 0.6223], ["O", 0.0068, 0.7441, 0.6405], ["Al", 0.4875, 0.9908, 0.8596], ["Al", 0.0243, 0.5941, 0.7813], ["Al", 0.1425, 0.2063, 0.8411], ["O", 0.6098, 0.1233, 0.5601], ["Ge", 0.7585, 0.9646, 0.853], ["Ge", 0.9868, 0.7875, 0.8351], ["O", 0.9181, 0.7591, 0.8851], ["O", 0.2188, 0.9516, 0.7687], ["O", 0.0061, 0.199, 0.8746], ["O", 0.58, 0.4842, 0.6545], ["Al", 0.1973, 0.6562, 0.8558], ["O", 0.4711, 0.48, 0.7318], ["Al", 0.5535, 0.5725, 0.6965], ["O", 0.8429, 0.5771, 0.6075], ["O", 0.244, 0.7095, 0.6272], ["O", 0.5116, 0.0334, 0.6414], ["Ge", 0.3821, 0.9866, 0.7719]]}, "definitions": "The barrier for holes is the channel's valence edge less the insulator's, and that for electrons is the insulator's conduction edge less the channel's. By our own rule, the glass's valence edge passes over one filled level for every 20 anions, which in oxides usually puts it 0.2 to 0.7 eV under the highest, and with nitrogen can put it further. Its conduction edge passes over up to as many empty levels that are spread over fewer than ten atoms.", "notes_on_the_results": {"why_null": "Most of this design's stacks have no gap, so charge can cross their interfaces and pin the line-up. The mean barriers are left null, as are those of each stack with no gap."}, "run_times": ["r²SCAN and HSE06 on the channel's crystal in our DFT code (8 atoms): 44 s on 16 vCPUs (Intel Xeon).", "melt, quench and vibrations of the glass with PET-MAD, 6 runs (117 atoms): 2,836 to 7,201 s each on 4 vCPUs (AMD EPYC).", "r²SCAN relaxation of the glass in our DFT code, 6 runs (117 atoms): 116 to 403 s each on 16 vCPUs (AMD EPYC, Intel Xeon).", "levels of the glass in our DFT code, once with HSE06 and twice with dielectric-dependent PBE0, 6 runs (117 atoms): 180 to 620 s each on 16 vCPUs (AMD EPYC, Intel Xeon).", "melt and quench of the insulator on the channel with PET-MAD, 10 runs (247 atoms): 576 to 3,037 s each on 16 vCPUs (AMD EPYC, Intel Xeon).", "r²SCAN relaxation of the stack in our DFT code, 10 runs (247 atoms): 176 to 418 s each on 16 vCPUs (AMD EPYC, Intel Xeon)."]}